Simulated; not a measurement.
{"formula": "Cr2B3", "space_group": "Cmcm", "property": "magnetocrystalline anisotropy and orbital moments", "method": {"name": "r²SCAN with spin–orbit coupling, in the projected form, by second variation, summed by tetrahedra, without the spins' canting", "program": "dft", "known_error": "On 20 ferromagnetic metals in our tests, given their measured structures and orders, it had the measured easy direction for 16 and the anisotropy constant within a factor of two for 10, but another order can reverse its sign. r²SCAN has no unique form for spins that can tilt. On 60 random magnets with small cells, in the DFT code but with smearing, older PAW data and coarser k-meshes, the spin–orbit part in its multicollinear form, which we trust less, differed from the projected form's by a median of 21%, and had the other sign for 6."}, "notes": ["The anisotropy is for 0 K, and includes the dipolar energy. We haven't tested the orbital moments against measurements.", "The remaining notes are on the crystal's structure and ground state.", "r²SCAN puts the magnetic metals Cr, Fe and Co too low in energy beside many of their compounds, so one that has been made can seem unstable, most of all where that element is among its competing phases.", "r²SCAN can give a metal moments that are too large, or that the real one lacks, and can choose the wrong order."], "caution": "The crystal's structure or ground state is in some doubt; see the notes after the results.", "values": {"anisotropy_constant_MJ_per_m3": 0.023, "anisotropy_energy_meV_per_magnetic_atom": 0.0028, "easy_axis": "[0 −0.17 1]", "hard_axis": "[0 0.16 1]", "direction_is_clear_of_the_k_point_error": false, "orbital_moments_μB": {"spins along [0 −0.17 1]": {"Cr1": -0.01, "Cr2": -0.005}, "spins along a": {"Cr1": -0.007, "Cr2": -0.002}}}, "structure": {"cell": {"a": 3.011, "b": 18.015, "c": 2.935}, "sites": [["Cr", "4c", 0, 0.0731, 0.25], ["Cr", "4c", 0, 0.7964, 0.25], ["B", "4c", 0, 0.3813, 0.25], ["B", "4c", 0, 0.4762, 0.25], ["B", "4c", 0, 0.6722, 0.25]], "relaxed_in": "r²SCAN", "starting_structure": "a measured one from the Crystallography Open Database"}, "ground_state": {"method": "r²SCAN", "program": "dft", "energy_above_hull_meV_per_atom": 12, "magnetic_order": "antiferromagnetic"}, "notes_on_the_results": {"notes": ["In the calculated order, spins are opposed in half of the Cr2–Cr2 pairs at 2.69 Å and in half of the Cr1–Cr2 pairs at 2.77 Å. An element's sites are numbered as they come in the structure. The real crystal's pattern can be another.", "Spin–orbit coupling is added to the collinear state by second variation. In r²SCAN the spin moments within atomic spheres are Cr1 ±1.70, Cr2 ±0.87 μB.", "The easiest direction comes out as [0 −0.17 1]. Spins along a cost 0.0028 meV per magnetic atom more, and along [0 0.16 1], the hardest, 0.0103. The barrier between the first two is K = 0.0228 MJ/m³, to within about 0.0117 from the k-points and how they are summed. K is too near its error, so which direction is easier isn't settled. The order has less symmetry than the crystal, and these directions are for one of its domains.", "In meV per magnetic atom, the energy along a less that along [0 −0.17 1] is made of +0.0205 from spin–orbit coupling in second variation with smearing, −0.0029 from removing the smearing and −0.0148 from the dipolar fields between the atoms (without a sample's shape). Half the change in each element's spin–orbit energy is Cr +0.0206, B +0.0000. That splits what two elements cause together equally between them, and would add up to the first part if second order were exact.", "Orbital moments are means over a site's atoms, projected on orthogonalised (Löwdin) atomic orbitals, in second variation, and positive where parallel to the atom's spin.", "The dipolar part is summed over the spin density of the run without spin–orbit coupling. It leaves out each atom's field on itself, taking an atom to be all the points that lie nearest to it. With touching spheres as the atoms, it would be −0.0137 meV per magnetic atom, in place of −0.0148.", "In its projected form, r²SCAN sees the spin density only along the direction that is being tested, so a tilt of the spins away from that direction has no exchange field. Symmetry lets the spins cant when they lie along some of these directions. The projected form leaves out the energy of that canting, which can exceed the whole anisotropy, and reverse its sign.", "The finest k-mesh has 2,304 points. The directions' energies are summed on it by tetrahedra, which have no smearing but converge more slowly with the k-mesh. The density, the spin and orbital moments and the elements' shares have a Gaussian smearing of 0.1 eV. The PAW data and the cutoff, of 528 eV, are the defaults of the DFT code.", "The remaining notes are on the crystal's structure and ground state.", "In its magnetic order, a distortion strains the crystal by up to 0.2% and shifts atoms by up to 0.01 Å, which is averaged out in the structure that is given."]}, "run_times": {"this_property": ["r²SCAN single point (20 atoms, 288 k-points, spin-polarised): 86 s on 8 vCPUs (Intel Xeon).", "NumPy and SciPy, dipolar sum over the spin density: 17 s on 8 vCPUs (Intel Xeon).", "r²SCAN single point with force-theorem magnetic anisotropy, continued from the converged state (20 atoms, 288 k-points, 2,304-point k-mesh for the non-self-consistent bands, spin-polarised): 18 min on 8 vCPUs (Intel Xeon).", "Together these used 2.6 vCPU-hours."]}}